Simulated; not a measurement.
{"formula": "PdGaCrO6", "space_group": "P4_2nm", "property": "lattice thermal conductivity", "of": {"temperature_K": 600}, "method": {"name": "the phonons' Boltzmann equation with three-phonon, four-phonon and isotope scattering but none by spins, and wave-like tunnelling between branches, on forces from r²SCAN", "program": "The DFT code, phono3py 4.13 and FourPhonon 1.3, with our own scripts for the force constants", "known_error": "In our test of r²SCAN near 300 K on 44 crystals that are bonded in three dimensions, it lay typically 13% above single crystals' measured values and 50% above polycrystals', and one in ten was off by a factor of 2. None of those was a metal or a magnet, or held hydrogen."}, "notes": ["The crystal is taken as perfectly ordered, and any mixing of its elements on one kind of site, as in a solid solution, would usually lower the conductivity, and greatly if their masses differ widely.", "The conductivity is a mean over directions, for the perfect lattice as it is at 0 K, whether or not that survives to this temperature.", "The force constants were fitted to the forces in 78 randomly displaced supercells, without the long-range forces of Born charges, for which the crystal's gap in r²SCAN is too narrow.", "The forces are those of the antiferromagnetic state that was calculated, at 0 K. Heat that the spins carry is left out, and so is their scattering of phonons. That scattering would lower the lattice's part, above all where the spins are disordered. In our test at 300 K, MnF₂, MnO and MnTe, and NiO and Fe₂O₃ with a U, came out at 0.7 to 1.4 times their measured conductivities, but Cr₂O₃ at 3.4 times.", "The strongest bonds set the cubic forces' share, which says little of a loosely held atom.", "The carriers' medians are weighted by the heat that each mode carries, and that of the free path needn't be the product of the other two. These medians follow whichever modes still carry the heat, so more scattering can raise them.", "Branches are counted from the lowest at each wavevector.", "The phonons' mesh has 405 wavevectors, and a listed mode's share of the heat is that of all its equivalent wavevectors together. The modes nearest Γ also stand for the longer waves that the mesh misses, so their shares, and those of the lowest frequencies, depend on the mesh.", "Tunnelling between branches is in the conductivity, and is left out of the shares of the heat and of the medians.", "The heat capacity and the diffusivity too are the vibrations' alone.", "Wavevectors q are in the reciprocal axes of the conventional cell.", "The remaining notes are on the crystal's structure and ground state.", "r²SCAN can choose the wrong magnetic order, or give one to a crystal that really has none."], "caution": "The crystal's structure or ground state is in some doubt; see the notes after the results.", "values": {"conductivity_W_per_m_K": 7.8, "conductivity_by_axis_W_per_m_K": {"a": 7.1, "b": 7.1, "c": 9.3}, "isotopically_pure_conductivity_W_per_m_K": 7.8, "conductivity_in_100_nm_grains_W_per_m_K": 5.6, "conductivity_by_axis_within_one_100_nm_grain_W_per_m_K": {"a": 5.4, "b": 5.4, "c": 6.0}, "frequency_below_which_heat_is_carried_in_100_nm_grains_cm-1": {"50%": 112, "90%": 253}, "percent_of_heat_by_the_lowest_three_branches_in_100_nm_grains": 61, "lattice_thermal_diffusivity_mm2_per_s": 2.0, "isochoric_heat_capacity_MJ_per_m3_K": 3.81, "heat_carriers": {"median_free_path_nm": 27, "median_speed_km_per_s": 4.3, "median_lifetime_ps": 6.0, "percent_of_heat_capacity_that_carries_half_the_heat": 0.58}, "frequency_below_which_heat_is_carried_cm-1": {"50%": 87, "90%": 218}, "percent_of_heat_by_frequency_cm-1": {"0 to 50": 19, "50 to 100": 38, "100 to 150": 21, "150 to 200": 10, "200 to 250": 5, "250 to 300": 2, "over 300": 5}, "percent_of_heat_by_branch": {"1": 31, "2": 18, "3": 22, "4": 4, "5": 7, "6": 1, "7 to 54": 16}, "modes_that_carry_the_most_heat": [{"branch": 3, "at": "q = (0, 0, 1/5)", "equivalent_wavevectors": 2, "frequency_cm-1": 65, "speed_km_per_s": 8.7, "lifetime_ps": 31, "percent_of_heat": 6.4}, {"branch": 3, "at": "q = (1/9, 0, 1/5)", "equivalent_wavevectors": 8, "frequency_cm-1": 88, "speed_km_per_s": 7.8, "lifetime_ps": 9.5, "percent_of_heat": 6.0}, {"branch": 1, "at": "q = (1/9, 0, 0)", "equivalent_wavevectors": 4, "frequency_cm-1": 37, "speed_km_per_s": 4.3, "lifetime_ps": 47, "percent_of_heat": 5.6}, {"branch": 3, "at": "q = (1/9, 0, 0)", "equivalent_wavevectors": 4, "frequency_cm-1": 56, "speed_km_per_s": 6.7, "lifetime_ps": 12, "percent_of_heat": 3.4}, {"branch": 1, "at": "q = (1/9, 0, 1/5)", "equivalent_wavevectors": 8, "frequency_cm-1": 45, "speed_km_per_s": 4.0, "lifetime_ps": 17, "percent_of_heat": 2.8}, {"branch": 1, "at": "q = (1/9, 1/9, 1/5)", "equivalent_wavevectors": 8, "frequency_cm-1": 45, "speed_km_per_s": 3.7, "lifetime_ps": 21, "percent_of_heat": 2.7}, {"branch": 1, "at": "q = (0, 0, 1/5)", "equivalent_wavevectors": 2, "frequency_cm-1": 33, "speed_km_per_s": 4.3, "lifetime_ps": 52, "percent_of_heat": 2.7}, {"branch": 2, "at": "q = (0, 0, 1/5)", "equivalent_wavevectors": 2, "frequency_cm-1": 33, "speed_km_per_s": 4.3, "lifetime_ps": 52, "percent_of_heat": 2.7}], "heat_capacity_weighted_anharmonic_linewidth_percent_of_frequency": 3.1, "cubic_forces_at_classical_thermal_displacements_percent_of_harmonic": 19, "four_phonon_percent_of_heat_carrying_phonons_scattering": 9, "tunnelling_percent_of_conductivity": 10}, "structure": {"cell": {"a": 4.47, "c": 8.937}, "sites": [["Pd", "2a", 0, 0, 0], ["Ga", "2a", 0, 0, 0.3323], ["Cr", "2a", 0, 0, 0.665], ["O", "4c", 0.1887, 0.1887, 0.5045], ["O", "4c", 0.1906, 0.1906, 0.8234], ["O", "4c", 0.2038, 0.2038, 0.1689]], "relaxed_in": "r²SCAN", "starting_structure": "a calculated one from the Alexandria database"}, "ground_state": {"method": "r²SCAN", "program": "dft", "energy_above_hull_meV_per_atom": 70, "magnetic_order": "antiferromagnetic"}, "notes_on_the_results": {"notes": ["The conductivity would be 8% higher without four-phonon scattering, and 1% higher in the relaxation-time approximation.", "Our own correction for the longest sound waves, which phono3py's mesh samples poorly, gives 14% of the conductivity.", "The grains' walls are taken to scatter every phonon. The conductivity in grains includes 0.82 W/(m K) of tunnelling, which was calculated again with the walls' scattering added to the modes' widths. The values by axis within one grain include tunnelling.", "Tunnelling isn't calculated again for the mean values without four-phonon scattering and with one isotope of each element, but is held at 0.82 W/(m K).", "By the fitted force constants, the lowest optical mode at Γ is 120 cm⁻¹, moving the atoms mostly perpendicular to c, with 57% of its kinetic energy on Ga and 36% on Cr; and the lowest mode of the waves that double the cell, at Z, is 74 cm⁻¹, moving the atoms mostly perpendicular to c, with 30% of its kinetic energy on Ga, 26% on Pd, 22% on O and 22% on Cr. A mode can be low because its atoms are heavy, so these shares needn't show which atom is held most loosely.", "A separate calculation of its harmonic spectrum, by frozen waves, found no imaginary mode at its own wavevectors.", "The remaining notes are on the crystal's structure and ground state.", "Without a U, the gap in r²SCAN of a compound with moments on an open d shell can be several times too narrow."]}, "run_times": {"this_property": ["Drawing of randomly displaced supercells: 3 s on 4 vCPUs (AMD EPYC).", "r²SCAN single point, 82 runs (spin-polarised): from 29 s (54 atoms, 36 k-points) to 5.1 min (90 atoms, 4×4×4 k-mesh) on 16 vCPUs (AMD EPYC), summing to 2.2 h.", "phono3py and FourPhonon, phonon Boltzmann transport with three-phonon scattering and randomly sampled four-phonon processes, after a fit of force constants to given forces (18 atoms, 405 three-phonon q-points): 2.4 min on 16 vCPUs (AMD EPYC).", "Together these used 36 vCPU-hours."]}}